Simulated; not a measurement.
{"formula": "MgNiP2O7", "space_group": "P-1", "property": "relaxed structure and formation energy", "method": {"name": "r²SCAN+U (U = 2.4 eV on Ni)", "program": "dft", "known_error": "On oxides and halides with a U in our tests, it missed measured formation enthalpies by 0.03 eV per atom and volumes by 1% on average. Its competing phases and elements may have used any of our builds. Put on one zero, their energies agreed within 0.13 meV per atom in nine of ten, but about one magnetic run in fifty ended in another state."}, "notes": ["A learned potential took the relaxation's first steps, and DFT finished it. No distortion of lower symmetry was looked for, except any that an order of spins or orbitals brings, so the crystal may be unstable against one.", "The hull is built from a list of measured and predicted phases of these elements, in the same method. Most of those were relaxed by a learned potential and then loosely by DFT, which in a few left the potential's cell as it was.", "The energies of the metals with a U, and of O₂, F₂ and Cl₂, each have a shift that is fitted to measured formation enthalpies.", "A label such as P1 counts that element's sites, in the structure's order.", "The formation energy is relative to hcp Mg, Ni's fitted energy, black P (measured enthalpies usually start from red P or else from white P, which lies higher) and O₂'s fitted energy.", "Its gap is called direct or indirect in the zone of the magnetic cell, which is twice as large as the crystal's primitive cell and folds its bands.", "In our tests on oxides of divalent Mn or Ni, the gap in r²SCAN with a U was mostly too narrow, by up to 1.8 eV.", "r²SCAN+U can choose the wrong magnetic order, or give one to a crystal that really has none."], "values": {"formation_energy_eV_per_atom": -2.449, "energy_above_hull_meV_per_atom": 34, "band_gap_eV": 3.85, "gap_is_direct": false, "least_direct_gap_eV": 3.86, "density_g_per_cm3": 3.55, "volume_Å3_per_atom": 10.94, "magnetic_order": "antiferromagnetic", "kind_of_order_is_decided_in_this_method": true, "net_moment_μB_per_formula_unit": 0.0, "dimensions_of_bonding": 3, "is_polar": false, "nearest_neighbours_Å": {"P–O": 1.5, "Ni–O": 1.96, "Mg–O": 2.01}, "neighbours": {"Mg": "6 O (5 at 2.01 to 2.16 and 1 at 2.75 Å) [1 more O at 2.88 Å]", "Ni": "5 O at 1.96 to 2.10 Å [distorted NiO₅ square pyramid]", "P1 and P2": "4 O at 1.50 to 1.63 Å", "O1": "1 P at 1.51 Å and 2 Mg at 2.04 and 2.08 Å", "O2": "2 P at 1.57 and 1.63 Å (135° apart)", "O3 and O7": "1 P at 1.53 to 1.54 Å, 1 Ni at 2.04 to 2.10 Å and 1 Mg at 2.12 to 2.16 Å", "O4": "1 P at 1.51 Å and 1 Mg at 2.01 Å", "O5": "1 P at 1.50 Å, 1 Ni at 1.96 Å (P–O–Ni 139°) and 1 Mg at 2.75 Å", "O6": "1 P at 1.52 Å and 2 Ni at 2.01 and 2.07 Å"}, "shortest_distances_of_other_pairs_Å": {"Mg–P": 3.07, "Ni–Ni": 3.16, "Mg–Mg": 3.17, "Mg–Ni": 3.38}, "lowest_mixture_of_other_formulas": [{"formula": "Mg2P2O7", "space_group": "P2_1/c", "share_of_atoms": 0.5, "formation_energy_eV_per_atom": -2.866, "structure_is_from": "the Materials Project"}, {"formula": "Ni2P2O7", "space_group": "P2_1/c", "share_of_atoms": 0.5, "formation_energy_eV_per_atom": -2.1, "structure_is_from": "the Materials Project"}], "energy_above_that_mixture_meV_per_atom": 34}, "structure": {"cell": {"a": 6.217, "b": 6.414, "c": 6.775, "alpha": 80.74, "beta": 65.23, "gamma": 80.4}, "sites": [["Mg", "2i", 0.206, 0.1472, 0.365], ["Ni", "2i", 0.407, 0.3204, 0.6954], ["P", "2i", 0.141, 0.6265, 0.1996], ["P", "2i", 0.2642, 0.8324, 0.7483], ["O", "2i", 0.096, 0.9293, 0.6409], ["O", "2i", 0.0992, 0.7618, 0.9915], ["O", "2i", 0.1145, 0.3468, 0.6238], ["O", "2i", 0.2277, 0.4005, 0.1428], ["O", "2i", 0.308, 0.7422, 0.24], ["O", "2i", 0.4199, 0.6371, 0.6424], ["O", "2i", 0.4326, 0.9871, 0.7384]], "relaxed_in": "r²SCAN+U (U = 2.4 eV on Ni)", "before_relaxation": {"source": "a calculated one from the Materials Project", "space_group": "P-1", "cell": {"a": 6.242, "b": 6.539, "c": 6.944, "alpha": 79.54, "beta": 65.64, "gamma": 80.34}, "sites": [["Mg", "2i", 0.2003, 0.1547, 0.3746], ["Ni", "2i", 0.4128, 0.3161, 0.6894], ["P", "2i", 0.142, 0.6295, 0.1979], ["P", "2i", 0.2678, 0.8281, 0.7455], ["O", "2i", 0.0976, 0.9251, 0.6388], ["O", "2i", 0.1044, 0.7595, 0.9865], ["O", "2i", 0.1137, 0.3398, 0.6311], ["O", "2i", 0.223, 0.4041, 0.1535], ["O", "2i", 0.3096, 0.7438, 0.2369], ["O", "2i", 0.4199, 0.6341, 0.644], ["O", "2i", 0.4391, 0.981, 0.7319]]}}, "notes_on_the_results": {"notes": ["Through its 6 O, Mg shares edges with 1 Mg and 1 Ni, and corners with 1 Ni and 6 P. Through its 5 O, Ni shares edges with 1 Mg and 1 Ni, and corners with 1 Mg and 5 P. Through its 4 O, P1 shares corners with 3 Mg, 2 Ni and 1 P (P–O–P 135°). Through its 4 O, P2 shares corners with 3 Mg, 3 Ni and 1 P (P–O–P 135°).", "Another structure of this formula, one from the Materials Project in space group P-1 too but with its atoms arranged differently, lies 29 meV per atom below the crystal. That structure has a formation energy of −2.478 eV per atom and 10.8 Å³ per atom, and is listed with 22 atoms in its primitive cell. On its own mesh of k-points, that structure's gap is 3.7 eV in r²SCAN+U (a full calculation may find another magnetic order, and a gap that differs by about 1 eV).", "Occupations of the d shells' natural orbitals, out of 1 for each spin, with U = 2.4 eV on Ni: Ni, majority 1.00 × 4, 0.99 and minority 1.00 × 3, 0.14, 0.09."]}, "run_times": {"relaxation_and_ground_state": ["The learned potential PET-OMat, first guess at the structure, which DFT may not use (22 atoms): 13 s on 4 vCPUs (Intel Xeon).", "r²SCAN+U single point, 22 runs (spin-polarised): from 11 s (22 atoms, 48 k-points) to 38 s (44 atoms, 90 k-points) on 16 vCPUs, summing to 5.9 min.", "r²SCAN+U single point (22 atoms, 48 k-points, light settings): 13 s on 4 vCPUs (AMD EPYC).", "r²SCAN+U relaxation (22 atoms, 48 k-points, spin-polarised, 7 steps): 24 s on 16 vCPUs (AMD EPYC).", "r²SCAN+U single point with band energies, 2 runs (44 atoms, 90 k-points, spin-polarised): 68 s (bands at 31 k-points) and 96 s (bands at 94 k-points) on 16 vCPUs (AMD EPYC).", "Together these used 2.4 vCPU-hours."]}}